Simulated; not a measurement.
{"formula": "Mg3UN4", "space_group": "I4/mmm", "property": "Bader charges", "method": {"name": "r²SCAN, with Bader's analysis of the density", "program": "our DFT code", "known_error": "In our tests on over 100 crystals, our DFT code's and VASP's mean charges of an element differed by 0.01 e in the median, and by about 0.3 e at most, in perchlorates, where our DFT code's match a calculation with all the electrons."}, "notes": ["A Bader charge is not an oxidation state: in a salt it's usually smaller, and in an alloy it also counts how the atoms share the space.", "Our own script averages the atoms' charges, and gives any maximum of the density on a bond between two like atoms of a non-metal or metalloid to those atoms.", "The values leave out spin–orbit coupling.", "The remaining notes are on the crystal's structure and ground state.", "In our tests against measurement, r²SCAN bound U₂N₃ too strongly, by 0.12 to 0.15 eV per atom, though it had UN's formation energy right.", "The gap in r²SCAN is typically 20 to 30% too narrow, by our tests.", "With spin–orbit coupling a gap in r²SCAN is usually too narrow, so it needn't be nearer the real one than the gap without."], "values": {"mean_charges_e": {"Mg": 1.71, "U": 2.46, "N": -1.9}, "mean_basin_volumes_Å3": {"Mg": 4.9, "U": 14.5, "N": 15.5}}, "structure": {"cell": {"a": 4.571, "c": 8.741}, "sites": [["Mg", "2a", 0, 0, 0], ["Mg", "4d", 0, 0.5, 0.25], ["U", "2b", 0, 0, 0.5], ["N", "4c", 0, 0.5, 0], ["N", "4e", 0, 0, 0.2669]], "relaxed_in": "r²SCAN", "starting_structure": "a calculated one, made by putting other elements into a structure from the Materials Project or the Crystallography Open Database and relaxing it with the learned potential PET-OMat"}, "ground_state": {"method": "r²SCAN", "program": "our DFT code", "energy_above_hull_meV_per_atom": 0, "magnetic_order": "none"}, "run_times": {"this_property": ["Our DFT code, r²SCAN single point with Bader charges (8 atoms, 432 k-points): 17 s on 4 vCPUs (Intel Xeon)."]}}